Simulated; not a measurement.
{"formula": "C12H18Mn3N4O18", "space_group": "P-1", "property": "infrared spectrum", "method": {"name": "r²SCAN+U+rVV10 (U = 1.7 eV on Mn), from the harmonic vibrations at Γ and the Born charges, with those charges from Berry phases, and with the electronic permittivity in HSE06", "program": "dft", "known_error": "In our tests of r²SCAN on 200 measured infrared and Raman lines of 41 crystals, half of the frequencies were within 1.6% and nine in ten within 7%, soft ones worst, but no intensity was compared with a measurement; none of those tests was on a magnet."}, "notes": ["In our tests HSE06's electronic permittivity was 5% below the measured one in MnO, and 7 to 25% below PBEsol+U's in four oxides.", "By symmetry, the optical modes are 81Ag, seen in Raman spectra alone; and 81Au, seen in infrared spectra alone.", "Only a few kinds of bond are examined in naming a mode's motion, so it may also stretch others.", "The lines are at their harmonic, transverse frequencies. Stability away from Γ wasn't calculated. Intensities are areas, averaged over directions and for a mole of the formula as it's written. A relative one has the largest as 100, and is null where symmetry forbids the line. Only the main shares of the kinetic energy are given.", "Harmonic stretches of bonds to H lie several per cent above the real ones.", "The remaining notes are on the crystal's structure and ground state.", "In our tests on oxides of divalent Mn or Ni, the gap in r²SCAN with a U was mostly too narrow, by up to 1.8 eV.", "r²SCAN+U+rVV10 can choose the wrong magnetic order, or give one to a crystal that really has none."], "caution": "The crystal's structure or ground state is in some doubt; see the notes after the results.", "values": {"infrared_active_lines": 81, "strongest_line_cm-1": 1536, "its_intensity_km_per_mol": 5846, "total_intensity_km_per_mol": 45050, "highest_polar_longitudinal_frequency_cm-1": 3581, "lines": [{"frequency_cm-1": 75, "symmetry": "Au", "relative_intensity": 0, "raman_active": false, "kinetic_energy": "O 65%, Mn 21%"}, {"frequency_cm-1": 76, "symmetry": "Ag", "relative_intensity": null, "raman_active": true, "kinetic_energy": "O 51%, Mn 36%"}, {"frequency_cm-1": 82, "symmetry": "Ag", "relative_intensity": null, "raman_active": true, "kinetic_energy": "O 48%, C 22%, Mn 20%"}, {"frequency_cm-1": 89, "symmetry": "Au", "relative_intensity": 0, "raman_active": false, "kinetic_energy": "O 44%, Mn 37%"}, {"frequency_cm-1": 95, "symmetry": "Ag", "relative_intensity": null, "raman_active": true, "kinetic_energy": "O 84%"}, {"frequency_cm-1": 97, "symmetry": "Au", "relative_intensity": 0, "raman_active": false, "kinetic_energy": "O 63%, C 17%"}, {"frequency_cm-1": 104, "symmetry": "Au", "relative_intensity": 0, "raman_active": false, "kinetic_energy": "O 48%, Mn 36%"}, {"frequency_cm-1": 104, "symmetry": "Ag", "relative_intensity": null, "raman_active": true, "kinetic_energy": "O 76%"}, {"frequency_cm-1": 114, "symmetry": "Ag", "relative_intensity": null, "raman_active": true, "kinetic_energy": "O 55%, C 21%, N 17%"}, {"frequency_cm-1": 120, "symmetry": "Ag", "relative_intensity": null, "raman_active": true, "kinetic_energy": "O 62%, C 15%", "motion": "shifts H₂O groups"}, {"frequency_cm-1": 122, "symmetry": "Au", "relative_intensity": 0, "raman_active": false, "kinetic_energy": "O 52%, Mn 28%"}, {"frequency_cm-1": 124, "symmetry": "Ag", "relative_intensity": null, "raman_active": true, "kinetic_energy": "O 51%, Mn 31%"}, {"frequency_cm-1": 125, "symmetry": "Au", "relative_intensity": 0, "raman_active": false, "kinetic_energy": "O 51%, Mn 28%"}, {"frequency_cm-1": 125, "symmetry": "Ag", "relative_intensity": null, "raman_active": true, "kinetic_energy": "O 72%"}, {"frequency_cm-1": 136, "symmetry": "Au", "relative_intensity": 0, "raman_active": false, "kinetic_energy": "O 57%, C 24%"}, {"frequency_cm-1": 137, "symmetry": "Au", "relative_intensity": 0, "raman_active": false, "kinetic_energy": "O 66%, Mn 18%"}, {"frequency_cm-1": 147, "symmetry": "Ag", "relative_intensity": null, "raman_active": true, "kinetic_energy": "O 75%", "motion": "shifts H₂O groups"}, {"frequency_cm-1": 150, "symmetry": "Au", "relative_intensity": 0, "raman_active": false, "kinetic_energy": "O 68%, Mn 23%"}, {"frequency_cm-1": 158, "symmetry": "Ag", "relative_intensity": null, "raman_active": true, "kinetic_energy": "O 75%"}, {"frequency_cm-1": 159, "symmetry": "Au", "relative_intensity": 0, "raman_active": false, "kinetic_energy": "O 80%"}, {"frequency_cm-1": 162, "symmetry": "Ag", "relative_intensity": null, "raman_active": true, "kinetic_energy": "O 48%, Mn 29%"}, {"frequency_cm-1": 172, "symmetry": "Au", "relative_intensity": 2, "raman_active": false, "kinetic_energy": "Mn 52%, O 38%"}, {"frequency_cm-1": 172, "symmetry": "Ag", "relative_intensity": null, "raman_active": true, "kinetic_energy": "O 63%"}, {"frequency_cm-1": 176, "symmetry": "Au", "relative_intensity": 0, "raman_active": false, "kinetic_energy": "O 67%", "motion": "shifts H₂O groups"}, {"frequency_cm-1": 179, "symmetry": "Au", "relative_intensity": 3, "raman_active": false, "kinetic_energy": "O 70%, Mn 15%"}, {"frequency_cm-1": 182, "symmetry": "Au", "relative_intensity": 0, "raman_active": false, "kinetic_energy": "O 85%"}, {"frequency_cm-1": 185, "symmetry": "Ag", "relative_intensity": null, "raman_active": true, "kinetic_energy": "O 74%"}, {"frequency_cm-1": 191, "symmetry": "Ag", "relative_intensity": null, "raman_active": true, "kinetic_energy": "O 49%, C 36%", "motion": "bends C₆HO₅N₂ groups"}, {"frequency_cm-1": 195, "symmetry": "Ag", "relative_intensity": null, "raman_active": true, "kinetic_energy": "O 81%"}, {"frequency_cm-1": 198, "symmetry": "Ag", "relative_intensity": null, "raman_active": true, "kinetic_energy": "O 83%"}, {"frequency_cm-1": 203, "symmetry": "Au", "relative_intensity": 3, "raman_active": false, "kinetic_energy": "O 40%, C 27%"}, {"frequency_cm-1": 205, "symmetry": "Ag", "relative_intensity": null, "raman_active": true, "kinetic_energy": "O 68%"}, {"frequency_cm-1": 205, "symmetry": "Au", "relative_intensity": 2, "raman_active": false, "kinetic_energy": "O 82%"}, {"frequency_cm-1": 209, "symmetry": "Au", "relative_intensity": 0, "raman_active": false, "kinetic_energy": "O 66%, N 15%"}, {"frequency_cm-1": 212, "symmetry": "Ag", "relative_intensity": null, "raman_active": true, "kinetic_energy": "O 59%, Mn 20%"}, {"frequency_cm-1": 222, "symmetry": "Au", "relative_intensity": 2, "raman_active": false, "kinetic_energy": "O 62%, Mn 25%"}, {"frequency_cm-1": 226, "symmetry": "Au", "relative_intensity": 0, "raman_active": false, "kinetic_energy": "O 34%, Mn 32%, N 20%"}, {"frequency_cm-1": 230, "symmetry": "Ag", "relative_intensity": null, "raman_active": true, "kinetic_energy": "O 45%, N 27%, C 19%"}, {"frequency_cm-1": 241, "symmetry": "Ag", "relative_intensity": null, "raman_active": true, "kinetic_energy": "N 39%, O 35%, C 17%", "motion": "bends C₆HO₅N₂ groups"}, {"frequency_cm-1": 241, "symmetry": "Au", "relative_intensity": 0, "raman_active": false, "kinetic_energy": "N 44%, O 29%, C 18%", "motion": "bends C₆HO₅N₂ groups"}, {"frequency_cm-1": 247, "symmetry": "Ag", "relative_intensity": null, "raman_active": true, "kinetic_energy": "O 66%"}, {"frequency_cm-1": 248, "symmetry": "Au", "relative_intensity": 6, "raman_active": false, "kinetic_energy": "O 56%, Mn 23%"}, {"frequency_cm-1": 251, "symmetry": "Ag", "relative_intensity": null, "raman_active": true, "kinetic_energy": "O 58%, C 17%"}, {"frequency_cm-1": 264, "symmetry": "Au", "relative_intensity": 4, "raman_active": false, "kinetic_energy": "O 83%", "motion": "shifts H₂O groups"}, {"frequency_cm-1": 270, "symmetry": "Ag", "relative_intensity": null, "raman_active": true, "kinetic_energy": "O 67%, Mn 16%"}, {"frequency_cm-1": 281, "symmetry": "Au", "relative_intensity": 8, "raman_active": false, "kinetic_energy": "Mn 47%, O 34%", "motion": "stretches Mn–O"}, {"frequency_cm-1": 300, "symmetry": "Au", "relative_intensity": 1, "raman_active": false, "kinetic_energy": "O 79%"}, {"frequency_cm-1": 303, "symmetry": "Ag", "relative_intensity": null, "raman_active": true, "kinetic_energy": "O 82%", "motion": "shifts H₂O groups"}, {"frequency_cm-1": 315, "symmetry": "Au", "relative_intensity": 0, "raman_active": false, "kinetic_energy": "O 77%"}, {"frequency_cm-1": 319, "symmetry": "Ag", "relative_intensity": null, "raman_active": true, "kinetic_energy": "O 71%", "motion": "bends C₆HO₅N₂ groups"}, {"frequency_cm-1": 334, "symmetry": "Au", "relative_intensity": 0, "raman_active": false, "kinetic_energy": "O 81%", "motion": "shifts H₂O groups"}, {"frequency_cm-1": 335, "symmetry": "Ag", "relative_intensity": null, "raman_active": true, "kinetic_energy": "O 86%", "motion": "shifts H₂O groups"}, {"frequency_cm-1": 350, "symmetry": "Ag", "relative_intensity": null, "raman_active": true, "kinetic_energy": "O 72%, Mn 18%", "motion": "shifts H₂O groups"}, {"frequency_cm-1": 353, "symmetry": "Au", "relative_intensity": 4, "raman_active": false, "kinetic_energy": "O 72%, Mn 16%", "motion": "shifts H₂O groups"}, {"frequency_cm-1": 387, "symmetry": "Ag", "relative_intensity": null, "raman_active": true, "kinetic_energy": "O 86%", "motion": "shifts H₂O groups"}, {"frequency_cm-1": 390, "symmetry": "Au", "relative_intensity": 2, "raman_active": false, "kinetic_energy": "O 66%, Mn 19%", "motion": "stretches Mn–O"}, {"frequency_cm-1": 401, "symmetry": "Ag", "relative_intensity": null, "raman_active": true, "kinetic_energy": "O 74%, C 21%", "motion": "bends C₆HO₅N₂ groups"}, {"frequency_cm-1": 404, "symmetry": "Au", "relative_intensity": 0, "raman_active": false, "kinetic_energy": "O 76%, C 17%", "motion": "bends C₆HO₅N₂ groups"}, {"frequency_cm-1": 414, "symmetry": "Ag", "relative_intensity": null, "raman_active": true, "kinetic_energy": "O 69%, C 20%", "motion": "bends C₆HO₅N₂ groups"}, {"frequency_cm-1": 415, "symmetry": "Au", "relative_intensity": 2, "raman_active": false, "kinetic_energy": "O 68%, C 18%", "motion": "bends C₆HO₅N₂ groups"}, {"frequency_cm-1": 481, "symmetry": "Au", "relative_intensity": 3, "raman_active": false, "kinetic_energy": "H 79%, O 16%", "motion": "turns H₂O groups"}, {"frequency_cm-1": 492, "symmetry": "Ag", "relative_intensity": null, "raman_active": true, "kinetic_energy": "O 40%, H 38%, C 17%", "motion": "bends C₆HO₅N₂ groups"}, {"frequency_cm-1": 494, "symmetry": "Ag", "relative_intensity": null, "raman_active": true, "kinetic_energy": "C 44%, N 29%, O 23%", "motion": "bends C₆HO₅N₂ groups"}, {"frequency_cm-1": 495, "symmetry": "Au", "relative_intensity": 0, "raman_active": false, "kinetic_energy": "C 45%, N 31%, O 21%", "motion": "bends C₆HO₅N₂ groups"}, {"frequency_cm-1": 505, "symmetry": "Au", "relative_intensity": 0, "raman_active": false, "kinetic_energy": "O 57%, C 22%", "motion": "bends C₆HO₅N₂ groups"}, {"frequency_cm-1": 522, "symmetry": "Ag", "relative_intensity": null, "raman_active": true, "kinetic_energy": "H 55%, O 31%", "motion": "turns H₂O groups"}, {"frequency_cm-1": 531, "symmetry": "Ag", "relative_intensity": null, "raman_active": true, "kinetic_energy": "H 87%", "motion": "turns H₂O groups"}, {"frequency_cm-1": 537, "symmetry": "Ag", "relative_intensity": null, "raman_active": true, "kinetic_energy": "O 28%, N 25%, C 25%", "motion": "bends C₆HO₅N₂ groups"}, {"frequency_cm-1": 540, "symmetry": "Au", "relative_intensity": 0, "raman_active": false, "kinetic_energy": "C 32%, O 29%, N 27%", "motion": "bends C₆HO₅N₂ groups"}, {"frequency_cm-1": 553, "symmetry": "Au", "relative_intensity": 14, "raman_active": false, "kinetic_energy": "H 81%", "motion": "turns H₂O groups"}, {"frequency_cm-1": 569, "symmetry": "Ag", "relative_intensity": null, "raman_active": true, "kinetic_energy": "H 71%, O 16%", "motion": "turns H₂O groups"}, {"frequency_cm-1": 577, "symmetry": "Au", "relative_intensity": 8, "raman_active": false, "kinetic_energy": "H 76%", "motion": "turns H₂O groups"}, {"frequency_cm-1": 603, "symmetry": "Au", "relative_intensity": 2, "raman_active": false, "kinetic_energy": "C 45%, H 42%", "motion": "bends C₆HO₅N₂ groups"}, {"frequency_cm-1": 610, "symmetry": "Ag", "relative_intensity": null, "raman_active": true, "kinetic_energy": "C 73%", "motion": "bends C₆HO₅N₂ groups"}, {"frequency_cm-1": 612, "symmetry": "Au", "relative_intensity": 5, "raman_active": false, "kinetic_energy": "H 61%, C 29%", "motion": "turns H₂O groups"}, {"frequency_cm-1": 639, "symmetry": "Ag", "relative_intensity": null, "raman_active": true, "kinetic_energy": "H 85%", "motion": "turns H₂O groups"}, {"frequency_cm-1": 649, "symmetry": "Au", "relative_intensity": 6, "raman_active": false, "kinetic_energy": "H 84%", "motion": "turns H₂O groups"}, {"frequency_cm-1": 656, "symmetry": "Ag", "relative_intensity": null, "raman_active": true, "kinetic_energy": "C 43%, O 33%", "motion": "bends C₆HO₅N₂ groups"}, {"frequency_cm-1": 656, "symmetry": "Au", "relative_intensity": 1, "raman_active": false, "kinetic_energy": "C 42%, O 31%", "motion": "bends C₆HO₅N₂ groups"}, {"frequency_cm-1": 676, "symmetry": "Ag", "relative_intensity": null, "raman_active": true, "kinetic_energy": "H 38%, C 26%, O 21%", "motion": "bends C₆HO₅N₂ groups"}, {"frequency_cm-1": 681, "symmetry": "Au", "relative_intensity": 0, "raman_active": false, "kinetic_energy": "C 41%, O 30%, N 21%", "motion": "bends C₆HO₅N₂ groups"}, {"frequency_cm-1": 682, "symmetry": "Ag", "relative_intensity": null, "raman_active": true, "kinetic_energy": "H 61%, C 17%", "motion": "turns H₂O groups"}, {"frequency_cm-1": 705, "symmetry": "Au", "relative_intensity": 4, "raman_active": false, "kinetic_energy": "H 93%", "motion": "turns H₂O groups"}, {"frequency_cm-1": 706, "symmetry": "Ag", "relative_intensity": null, "raman_active": true, "kinetic_energy": "H 87%", "motion": "turns H₂O groups"}, {"frequency_cm-1": 727, "symmetry": "Au", "relative_intensity": 6, "raman_active": false, "kinetic_energy": "H 88%", "motion": "turns H₂O groups"}, {"frequency_cm-1": 740, "symmetry": "Ag", "relative_intensity": null, "raman_active": true, "kinetic_energy": "O 35%, C 28%, H 28%", "motion": "bends C₆HO₅N₂ groups"}, {"frequency_cm-1": 745, "symmetry": "Au", "relative_intensity": 13, "raman_active": false, "kinetic_energy": "O 40%, C 35%", "motion": "bends C₆HO₅N₂ groups"}, {"frequency_cm-1": 768, "symmetry": "Ag", "relative_intensity": null, "raman_active": true, "kinetic_energy": "H 82%", "motion": "turns H₂O groups"}, {"frequency_cm-1": 773, "symmetry": "Ag", "relative_intensity": null, "raman_active": true, "kinetic_energy": "H 62%, O 18%, C 16%", "motion": "turns H₂O groups"}, {"frequency_cm-1": 778, "symmetry": "Au", "relative_intensity": 4, "raman_active": false, "kinetic_energy": "H 74%", "motion": "turns H₂O groups"}, {"frequency_cm-1": 798, "symmetry": "Au", "relative_intensity": 4, "raman_active": false, "kinetic_energy": "C 65%, H 23%", "motion": "bends C₆HO₅N₂ groups"}, {"frequency_cm-1": 804, "symmetry": "Ag", "relative_intensity": null, "raman_active": true, "kinetic_energy": "C 60%, H 24%", "motion": "bends C₆HO₅N₂ groups"}, {"frequency_cm-1": 812, "symmetry": "Au", "relative_intensity": 5, "raman_active": false, "kinetic_energy": "O 48%, C 26%, H 25%"}, {"frequency_cm-1": 815, "symmetry": "Ag", "relative_intensity": null, "raman_active": true, "kinetic_energy": "C 52%, H 25%, N 15%", "motion": "bends C₆HO₅N₂ groups"}, {"frequency_cm-1": 821, "symmetry": "Au", "relative_intensity": 0, "raman_active": false, "kinetic_energy": "C 59%, N 21%, H 16%", "motion": "bends C₆HO₅N₂ groups"}, {"frequency_cm-1": 824, "symmetry": "Ag", "relative_intensity": null, "raman_active": true, "kinetic_energy": "O 52%, C 28%, H 18%", "motion": "bends C₆HO₅N₂ groups"}, {"frequency_cm-1": 829, "symmetry": "Ag", "relative_intensity": null, "raman_active": true, "kinetic_energy": "C 84%", "motion": "bends C₆HO₅N₂ groups"}, {"frequency_cm-1": 829, "symmetry": "Au", "relative_intensity": 1, "raman_active": false, "kinetic_energy": "C 75%, H 15%", "motion": "bends C₆HO₅N₂ groups"}, {"frequency_cm-1": 848, "symmetry": "Au", "relative_intensity": 4, "raman_active": false, "kinetic_energy": "H 70%, O 17%", "motion": "turns H₂O groups"}, {"frequency_cm-1": 853, "symmetry": "Ag", "relative_intensity": null, "raman_active": true, "kinetic_energy": "H 88%", "motion": "turns H₂O groups"}, {"frequency_cm-1": 886, "symmetry": "Ag", "relative_intensity": null, "raman_active": true, "kinetic_energy": "H 85%", "motion": "turns H₂O groups"}, {"frequency_cm-1": 897, "symmetry": "Au", "relative_intensity": 0, "raman_active": false, "kinetic_energy": "H 55%, C 43%", "motion": "bends C₆HO₅N₂ groups"}, {"frequency_cm-1": 901, "symmetry": "Ag", "relative_intensity": null, "raman_active": true, "kinetic_energy": "H 61%, C 36%", "motion": "bends C₆HO₅N₂ groups"}, {"frequency_cm-1": 914, "symmetry": "Au", "relative_intensity": 8, "raman_active": false, "kinetic_energy": "H 91%", "motion": "turns H₂O groups"}, {"frequency_cm-1": 919, "symmetry": "Ag", "relative_intensity": null, "raman_active": true, "kinetic_energy": "H 93%", "motion": "turns H₂O groups"}, {"frequency_cm-1": 937, "symmetry": "Au", "relative_intensity": 0, "raman_active": false, "kinetic_energy": "H 93%", "motion": "turns H₂O groups"}, {"frequency_cm-1": 940, "symmetry": "Ag", "relative_intensity": null, "raman_active": true, "kinetic_energy": "C 44%, O 37%, N 17%", "motion": "stretches C–C"}, {"frequency_cm-1": 940, "symmetry": "Au", "relative_intensity": 0, "raman_active": false, "kinetic_energy": "C 42%, O 36%, N 16%", "motion": "stretches C–C"}, {"frequency_cm-1": 1009, "symmetry": "Au", "relative_intensity": 0, "raman_active": false, "kinetic_energy": "N 74%, C 19%", "motion": "stretches C–N symmetrically"}, {"frequency_cm-1": 1009, "symmetry": "Ag", "relative_intensity": null, "raman_active": true, "kinetic_energy": "N 74%, C 20%", "motion": "stretches C–N symmetrically"}, {"frequency_cm-1": 1042, "symmetry": "Au", "relative_intensity": 8, "raman_active": false, "kinetic_energy": "H 95%", "motion": "turns H₂O groups"}, {"frequency_cm-1": 1072, "symmetry": "Ag", "relative_intensity": null, "raman_active": true, "kinetic_energy": "C 45%, O 27%, N 26%"}, {"frequency_cm-1": 1073, "symmetry": "Au", "relative_intensity": 2, "raman_active": false, "kinetic_energy": "C 44%, O 26%, N 26%"}, {"frequency_cm-1": 1119, "symmetry": "Ag", "relative_intensity": null, "raman_active": true, "kinetic_energy": "H 65%, C 21%", "motion": "bends C₆HO₅N₂ groups"}, {"frequency_cm-1": 1120, "symmetry": "Au", "relative_intensity": 0, "raman_active": false, "kinetic_energy": "H 65%, C 21%", "motion": "bends C₆HO₅N₂ groups"}, {"frequency_cm-1": 1170, "symmetry": "Ag", "relative_intensity": null, "raman_active": true, "kinetic_energy": "H 98%", "motion": "turns H₂O groups"}, {"frequency_cm-1": 1231, "symmetry": "Au", "relative_intensity": 3, "raman_active": false, "kinetic_energy": "C 54%, N 39%", "motion": "stretches C–N antisymmetrically"}, {"frequency_cm-1": 1233, "symmetry": "Ag", "relative_intensity": null, "raman_active": true, "kinetic_energy": "C 55%, N 38%", "motion": "stretches C–N antisymmetrically"}, {"frequency_cm-1": 1296, "symmetry": "Ag", "relative_intensity": null, "raman_active": true, "kinetic_energy": "C 59%, N 21%, O 19%"}, {"frequency_cm-1": 1296, "symmetry": "Au", "relative_intensity": 2, "raman_active": false, "kinetic_energy": "C 58%, N 21%, O 20%"}, {"frequency_cm-1": 1375, "symmetry": "Ag", "relative_intensity": null, "raman_active": true, "kinetic_energy": "C 56%, O 39%", "motion": "stretches C–O symmetrically"}, {"frequency_cm-1": 1376, "symmetry": "Au", "relative_intensity": 40, "raman_active": false, "kinetic_energy": "C 56%, O 39%", "motion": "stretches C–O symmetrically"}, {"frequency_cm-1": 1411, "symmetry": "Au", "relative_intensity": 11, "raman_active": false, "kinetic_energy": "C 68%, N 20%", "motion": "stretches C–N"}, {"frequency_cm-1": 1415, "symmetry": "Ag", "relative_intensity": null, "raman_active": true, "kinetic_energy": "C 67%, N 21%", "motion": "stretches C–N"}, {"frequency_cm-1": 1420, "symmetry": "Au", "relative_intensity": 0, "raman_active": false, "kinetic_energy": "C 70%, O 24%", "motion": "stretches C–O symmetrically"}, {"frequency_cm-1": 1423, "symmetry": "Ag", "relative_intensity": null, "raman_active": true, "kinetic_energy": "C 72%, O 26%", "motion": "stretches C–O symmetrically"}, {"frequency_cm-1": 1536, "symmetry": "Au", "relative_intensity": 100, "raman_active": false, "kinetic_energy": "C 70%, O 25%", "motion": "stretches C–O"}, {"frequency_cm-1": 1541, "symmetry": "Ag", "relative_intensity": null, "raman_active": true, "kinetic_energy": "C 71%, O 24%", "motion": "stretches C–O"}, {"frequency_cm-1": 1569, "symmetry": "Au", "relative_intensity": 29, "raman_active": false, "kinetic_energy": "C 66%, N 23%", "motion": "stretches C–N"}, {"frequency_cm-1": 1577, "symmetry": "Ag", "relative_intensity": null, "raman_active": true, "kinetic_energy": "C 66%, N 17%"}, {"frequency_cm-1": 1581, "symmetry": "Au", "relative_intensity": 8, "raman_active": false, "kinetic_energy": "C 86%", "motion": "stretches C–C antisymmetrically"}, {"frequency_cm-1": 1583, "symmetry": "Ag", "relative_intensity": null, "raman_active": true, "kinetic_energy": "C 80%", "motion": "stretches C–C antisymmetrically"}, {"frequency_cm-1": 1608, "symmetry": "Ag", "relative_intensity": null, "raman_active": true, "kinetic_energy": "H 53%, C 33%", "motion": "bends H₂O groups"}, {"frequency_cm-1": 1608, "symmetry": "Au", "relative_intensity": 4, "raman_active": false, "kinetic_energy": "H 55%, C 31%", "motion": "bends H₂O groups"}, {"frequency_cm-1": 1618, "symmetry": "Ag", "relative_intensity": null, "raman_active": true, "kinetic_energy": "H 78%", "motion": "bends H₂O groups"}, {"frequency_cm-1": 1620, "symmetry": "Au", "relative_intensity": 1, "raman_active": false, "kinetic_energy": "C 68%, O 24%", "motion": "stretches C–O antisymmetrically"}, {"frequency_cm-1": 1630, "symmetry": "Ag", "relative_intensity": null, "raman_active": true, "kinetic_energy": "C 64%, O 26%", "motion": "stretches C–O antisymmetrically"}, {"frequency_cm-1": 1632, "symmetry": "Au", "relative_intensity": 2, "raman_active": false, "kinetic_energy": "H 84%", "motion": "bends H₂O groups"}, {"frequency_cm-1": 1646, "symmetry": "Ag", "relative_intensity": null, "raman_active": true, "kinetic_energy": "H 41%, C 41%, O 16%"}, {"frequency_cm-1": 1649, "symmetry": "Au", "relative_intensity": 11, "raman_active": false, "kinetic_energy": "H 85%", "motion": "bends H₂O groups"}, {"frequency_cm-1": 1659, "symmetry": "Au", "relative_intensity": 6, "raman_active": false, "kinetic_energy": "H 78%", "motion": "bends H₂O groups"}, {"frequency_cm-1": 1660, "symmetry": "Ag", "relative_intensity": null, "raman_active": true, "kinetic_energy": "H 88%", "motion": "bends H₂O groups"}, {"frequency_cm-1": 1668, "symmetry": "Ag", "relative_intensity": null, "raman_active": true, "kinetic_energy": "H 91%", "motion": "bends H₂O groups"}, {"frequency_cm-1": 1673, "symmetry": "Au", "relative_intensity": 21, "raman_active": false, "kinetic_energy": "H 59%, C 27%", "motion": "bends H₂O groups"}, {"frequency_cm-1": 3037, "symmetry": "Ag", "relative_intensity": null, "raman_active": true, "kinetic_energy": "H 94%", "motion": "stretches O–H"}, {"frequency_cm-1": 3085, "symmetry": "Au", "relative_intensity": 78, "raman_active": false, "kinetic_energy": "H 93%", "motion": "stretches O–H"}, {"frequency_cm-1": 3227, "symmetry": "Ag", "relative_intensity": null, "raman_active": true, "kinetic_energy": "H 92%", "motion": "stretches C–H"}, {"frequency_cm-1": 3227, "symmetry": "Au", "relative_intensity": 0, "raman_active": false, "kinetic_energy": "H 92%", "motion": "stretches C–H"}, {"frequency_cm-1": 3321, "symmetry": "Au", "relative_intensity": 55, "raman_active": false, "kinetic_energy": "H 94%", "motion": "stretches O–H"}, {"frequency_cm-1": 3327, "symmetry": "Ag", "relative_intensity": null, "raman_active": true, "kinetic_energy": "H 94%", "motion": "stretches O–H"}, {"frequency_cm-1": 3358, "symmetry": "Au", "relative_intensity": 58, "raman_active": false, "kinetic_energy": "H 94%", "motion": "stretches O–H"}, {"frequency_cm-1": 3361, "symmetry": "Ag", "relative_intensity": null, "raman_active": true, "kinetic_energy": "H 94%", "motion": "stretches O–H"}, {"frequency_cm-1": 3427, "symmetry": "Au", "relative_intensity": 16, "raman_active": false, "kinetic_energy": "H 95%", "motion": "stretches O–H"}, {"frequency_cm-1": 3428, "symmetry": "Ag", "relative_intensity": null, "raman_active": true, "kinetic_energy": "H 96%", "motion": "stretches O–H symmetrically"}, {"frequency_cm-1": 3473, "symmetry": "Au", "relative_intensity": 72, "raman_active": false, "kinetic_energy": "H 93%", "motion": "stretches O–H antisymmetrically"}, {"frequency_cm-1": 3473, "symmetry": "Ag", "relative_intensity": null, "raman_active": true, "kinetic_energy": "H 92%", "motion": "stretches O–H antisymmetrically"}, {"frequency_cm-1": 3507, "symmetry": "Ag", "relative_intensity": null, "raman_active": true, "kinetic_energy": "H 96%", "motion": "stretches O–H"}, {"frequency_cm-1": 3517, "symmetry": "Au", "relative_intensity": 22, "raman_active": false, "kinetic_energy": "H 96%", "motion": "stretches O–H symmetrically"}, {"frequency_cm-1": 3531, "symmetry": "Au", "relative_intensity": 31, "raman_active": false, "kinetic_energy": "H 94%", "motion": "stretches O–H"}, {"frequency_cm-1": 3533, "symmetry": "Ag", "relative_intensity": null, "raman_active": true, "kinetic_energy": "H 94%", "motion": "stretches O–H"}, {"frequency_cm-1": 3562, "symmetry": "Ag", "relative_intensity": null, "raman_active": true, "kinetic_energy": "H 93%", "motion": "stretches O–H antisymmetrically"}, {"frequency_cm-1": 3565, "symmetry": "Au", "relative_intensity": 50, "raman_active": false, "kinetic_energy": "H 93%", "motion": "stretches O–H antisymmetrically"}]}, "structure": {"cell": {"a": 7.04, "b": 9.218, "c": 9.324, "alpha": 111.84, "beta": 109.05, "gamma": 99.14}, "sites": [["N", "2i", 0.1083, 0.187, 0.267], ["N", "2i", 0.1066, 0.2727, 0.54], ["H", "2i", 0.2812, 0.6894, 0.276], ["H", "2i", 0.3191, 0.8472, 0.4427], ["H", "2i", 0.3182, 0.876, 0.9518], ["H", "2i", 0.3159, 0.5999, 0.4971], ["H", "2i", 0.3078, 0.9902, 0.6675], ["H", "2i", 0.4208, 0.0232, 0.1388], ["H", "2i", 0.4929, 0.2714, 0.9786], ["H", "2i", 0.5326, 1.057, 0.6779], ["H", "2i", 0.4614, 0.6267, 0.1141], ["Mn", "1a", 0, 0, 0], ["Mn", "2i", 0.0927, 0.2495, 0.7736], ["C", "2i", 0.0556, 0.1522, 0.3814], ["C", "2i", 0.1956, 0.3436, 0.306], ["C", "2i", 0.1972, 0.4283, 0.5776], ["C", "2i", 0.2214, 0.3727, 0.1629], ["C", "2i", 0.2462, 0.4723, 0.4637], ["C", "2i", 0.2362, 0.5567, 0.7526], ["O", "2i", 0.0505, 0.9937, 0.6638], ["O", "2i", 0.1228, 0.2509, 0.0153], ["O", "2i", 0.163, 0.5062, 0.8384], ["O", "2i", 0.2526, 0.7952, 0.3156], ["O", "2i", 0.3052, 0.979, 0.0257], ["O", "2i", 0.3385, 0.7027, 0.8001], ["O", "2i", 0.3328, 0.5107, 0.1978], ["O", "2i", 0.4264, 0.9559, 0.6493], ["O", "2i", 0.4339, 0.2807, 0.8734]], "relaxed_in": "r²SCAN+U+rVV10 (U = 1.7 eV on Mn)", "starting_structure": "a measured one from the Crystallography Open Database"}, "ground_state": {"method": "r²SCAN+U+rVV10", "program": "dft", "energy_above_hull_meV_per_atom": 115, "magnetic_order": "ferrimagnetic", "kind_of_order_is_decided_in_this_method": false}, "notes_on_the_results": {"notes": ["The Born charges, as means over directions and each element's atoms, are −1.00 for N, 0.59 for H, 2.48 for Mn, 0.91 for C and −1.38 for O. A line's dipole needn't follow from the mean Born charges, since their principal values run from −1.68 to −0.35 for N, from 0.07 to 1.45 for H, from 1.75 to 3.13 for Mn, from −1.45 to 3.77 for C and from −3.54 to −0.55 for O.", "The remaining notes are on the crystal's structure and ground state.", "Its volume ends 7% smaller and its cell's a ends 6% shorter than in the measured structure from which it began. The calculation leaves out thermal and zero-point expansion.", "The magnetic order is undecided, since the lowest states are too close to rank with confidence.", "The gap depends on the order: in r²SCAN+U+rVV10 and on the same k-points, another state, with opposed spins and no net moment, has a gap that is 0.09 eV wider."]}, "run_times": {"this_property": ["r²SCAN+U+rVV10 finite-difference Γ-point phonons with their ground state (55 atoms, 36 k-points, spin-polarised): 46 min on 16 vCPUs (AMD EPYC).", "r²SCAN+U+rVV10 single point with Berry-phase polarisation, 166 runs (55 atoms, 4×4×4 k-mesh, spin-polarised): 28 s to 3.5 min each on 16 vCPUs, summing to 2.9 h.", "HSE06 single point (55 atoms, 12 k-points, spin-polarised): 33 s on 16 vCPUs (AMD EPYC).", "HSE06 DFPT permittivity and Born charges with their ground state (55 atoms, 12 k-points, further k-points of its own for the field's response, spin-polarised): 25 min on 32 vCPUs (Intel Xeon).", "Together these used 72 vCPU-hours."]}}